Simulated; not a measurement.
{"fragment": "cyclo[C(CH2CH3)(SiH)CHCHCHCH]", "formula": "SiC7H10", "face": "NiSi(111)", "about": "Part of a network of reactions for the thermal atomic layer deposition of NiSi on itself. The slab was cut from the crystal at rev-vdW-DF2's lattice (a = 5.156, b = 3.364, c = 5.600 Å), and is 8.2 Å thick, with its lowest 57% of atoms held and Ni and Si outermost. In rev-vdW-DF2 it had the lowest surface energy, by only 1 to 3%, of 39 endings of 9 low-index faces that aren't polar, each in its smallest cell, at chemical potentials midway between those of the film's equilibria with its two neighbouring solids. In rev-vdW-DF2's tests of this slab with Cl, CO and an adatom, a finer k-mesh than the energies' moved an energy of adsorption by up to 0.01 eV (0.8%), a wider cell (where the site was the same) by 0.009 eV (0.7%), and more held layers by 0.03 eV (2.3%), where the percentages are of those energies' mean size.", "method": "Plane-wave PAW DFT. rev-vdW-DF2 made the structures and vibrations, from starts that learned potentials proposed, and r²SCAN+rVV10, optB88-vdW and RPBE are single points on those structures. optB88-vdW is close kin to rev-vdW-DF2, so their agreement shows little, and RPBE has no dispersion, so it binds large fragments too weakly. A star marks what is adsorbed. Each fragment is alone in its cell on a clean face, where a film that grows is crowded and rough. Energies are electronic, with no zero-point energy unless they say so. The slab is Ni42Si48, with its lowest 51 atoms held, in a cell of 1.16 nm² by 27.5 Å, with a dipole correction. Its k-mesh is 2×2 shifted for structures and 3×3 shifted for energies, which are extrapolated from a Gaussian smearing of 0.2 eV. Each energy had a search for lower electronic states. rev-vdW-DF2's also tested for a magnet, and the other methods have spin only where it found one. Free molecules and solids were relaxed in rev-vdW-DF2 too, in cells and meshes of their own, and each method has one cutoff for them and the slab. Atoms count as bonded within 1.22 times the sum of their covalent radii plus 0.1 Å, and hollows of different stacking aren't told apart. Wavenumbers are with the slab held still, so by the reduced mass the stretch of a bond to one of its atoms is too low, by up to about half where that atom is much the lighter.", "search": "The learned potential PET-MAD relaxed 112 starts, which were made by docking it at random sites. It then tried 96 changes to the lowest. Another learned potential relaxed 144 more starts. DFT relaxed 5 of the proposed structures.", "known_errors": ["Against 9 binding energies of H, O and small molecules on Ru, Rh and Ir, derived from measurements, the mean absolute error was 0.33 eV (29% of the mean size) in rev-vdW-DF2, 0.49 (43%) in r²SCAN+rVV10, 0.33 (29%) in optB88-vdW and 0.29 (25%) in RPBE. In rev-vdW-DF2, all of them were too strong. RPBE's error is mostly that of NH₃ and two alkanes, which it binds too weakly or not at all. In rev-vdW-DF2, 7 differences between them of over 0.2 eV (0.61 on average) were 25% off, and 100% had the right sign. So rev-vdW-DF2 missed our pass mark (0.2 eV and 25%, with differences under 50% off and 85% right in sign). Trends between faces are barely tested. No measured case had a halogen, a precursor or a large ligand, or was on Mo or a compound.", "A random 75 early fragments were searched again, about three times as hard and from another seed. In rev-vdW-DF2 that found a state over 0.1 eV lower (3% of a mean formation energy) in 6 of them, by at most 0.8 eV. The larger ones among them had had about 50 to 65 starts on PET-MAD, where later ones have 112."], "first_starts_that_became_something_else_on_PET-MAD": {"[CH3][CH2][C]12[CH][CH][CH][CH]1[SiH]2*": 16, "cyclo[C(CH2CH3)CH(SiH)CHCHCH]*": 8, "cyclo[C(CH2CH3)(Si)CHCHCHCH]* + H*": 5, "(EtCp)* + SiH*": 4, "others": 8}, "formation_energy_eV": {"reaction": "7 CH4(g) + SiH4(g) → cyclo[C(CH2CH3)(SiH)CHCHCHCH]* + 11 H2(g)", "rev-vdW-DF2": 5.14, "r²SCAN+rVV10": 5.82, "optB88-vdW": 5.21, "RPBE": 7.48, "range": "2.34 eV, 40% of their mean size (0.68 eV without RPBE)", "signs": "agree"}, "in_rev-vdW-DF2": {"bonded": "Si to 1 Ni and 2 Si; C to 1 Si (×2)", "bonds_to_the_slab_Å": {"Si9–Si(s)": [2.38, 2.61], "Si9–Ni(s)": [2.39], "C11–Si(s)": [1.94], "C13–Si(s)": [1.95]}, "own_bonds_Å": {"C1–C5": 1.53, "C5–C8": 1.54, "C8–Si9": 1.97, "Si9–H10": 1.51, "C8–C11": 1.55, "C11–C13": 1.55, "C13–C15": 1.5, "C8–C17": 1.5, "C15–C17": 1.35}, "bader_charge_e": -0.99, "bader_charges_e": {"C1": 0.03, "C5": 0.05, "C8": -0.52, "Si9": 1.3, "C11": -0.59, "C13": -0.58, "C15": -0.04, "C17": -0.06}, "work_function_eV": {"clean": 4.92, "with_it": 4.42}, "d_band_centre_of_the_bonded_atoms_when_clean_eV": -1.9, "largest_move_of_a_slab_atom_Å": 1.12, "poses_and_their_eV_above_it_on_the_structures_mesh": [["Si to 1 Ni and 2 Si; C to 1 Si (×2)", 0.0], ["Si to 1 Ni and 2 Si; C to 1 Si (×3); C to 1 Ni", 0.16], ["Si to 1 Ni and 2 Si; C to 1 Si (×3); C to 1 Ni and 1 Si", 0.16]], "structure_Å": "C1 0.00 0.00 4.12; H2 -0.54 -0.64 3.41; H3 -0.74 0.42 4.81; H4 0.67 -0.64 4.70; C5 0.76 1.11 3.40; H6 1.20 1.81 4.14; H7 0.05 1.71 2.80; C8 1.89 0.66 2.46; Si9 1.28 -0.67 1.14; H10 1.04 -1.95 1.91; C11 2.52 1.84 1.69; H12 2.13 2.80 2.07; C13 4.05 1.76 1.88; H14 4.47 2.68 2.33; C15 4.24 0.56 2.75; H16 5.22 0.22 3.08; C17 3.07 -0.01 3.10; H18 2.98 -0.89 3.74; Si(s) 0.20 -2.21 -0.66; Ni(s) -0.43 0.10 -0.34; Si(s) 3.18 -1.15 -0.22; Si(s) 2.00 1.85 -0.19; Si(s) 4.84 1.68 0.10"}, "notes_on_the_results": {"doubts": ["It moves an atom of the slab by 1.12 Å, so it doesn't simply lie on the face as that was cut."]}, "run_times": ["a search for a fragment's poses with the learned potential PET-MAD (108 atoms): 1,260 s on 16 vCPUs (AMD EPYC).", "relaxations with a learned potential, and not DFT (108 atoms): 28 s on one shared H100.", "rev-vdW-DF2 relaxation of a slab, 6 runs (90 to 108 atoms): 40 to 511 s each on 16 vCPUs (AMD EPYC, Intel Xeon).", "rev-vdW-DF2 single point on a slab, with a search for lower electronic states, 3 runs (90 to 108 atoms): 25 to 424 s each on 16 vCPUs (AMD EPYC).", "r²SCAN+rVV10 single point on a slab, with a search for lower electronic states, 2 runs (90 to 108 atoms): 171 to 222 s each on 16 vCPUs (AMD EPYC).", "optB88-vdW single point on a slab, with a search for lower electronic states, 2 runs (90 to 108 atoms): 38 to 103 s each on 16 vCPUs (AMD EPYC).", "RPBE single point on a slab, with a search for lower electronic states, 2 runs (90 to 108 atoms): 40 to 69 s each on 16 vCPUs (AMD EPYC).", "rev-vdW-DF2 force constants of an adsorbate by finite differences in the DFT code, 3 runs (108 atoms): 792 to 1,192 s each on 16 vCPUs (AMD EPYC, Intel Xeon)."]}